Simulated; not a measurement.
{"formula": "Cu8Sb", "space_group": "I4/mmm", "property": "Mössbauer parameters", "of": {"nucleus": "121Sb"}, "method": {"name": "r²SCAN", "program": "dft", "known_error": "In our tests its isomer shifts missed 16 measured ones by 0.5 mm/s on average, and its quadrupole couplings missed 83 measured ones of various elements, three of them Sb's, by 10% in the median."}, "notes": ["The parameters are for atoms at rest. Velocities are for the γ ray of 37.13 keV. The coupling is eQVzz, for the ground level's tabulated quadrupole moment Q of −543 mb (Stone, IAEA, INDC(NDS)-0833, 2021).", "The isomer shift is against InSb, from the density at the nucleus by a straight line that is fitted to the measured shifts of 16 sites. In our tests that line put InSb itself at +0.47 mm/s, and not at zero. How well it ranks similar crystals hasn't been tested.", "Spin–orbit coupling is left out, which can move the gradients at and beside Sb. In our tests it moved some heavy elements' by next to nothing, and Bi's in Bi₂Se₃ by over half."], "caution": "Some of these results are doubtful; see the notes after them.", "values": {"sites": {"Sb": {"isomer_shift_mm_per_s": 1.11, "quadrupole_coupling_mm_per_s": 2.12, "Vzz_1e21_V_per_m2": -4.84, "asymmetry": 0, "Vzz_axis": "along c"}}}, "structure": {"cell": {"a": 7.815, "c": 3.741}, "sites": [["Cu", "8h", 0.3256, 0.3256, 0], ["Cu", "8i", 0.3417, 0, 0], ["Sb", "2a", 0, 0, 0]], "relaxed_in": "r²SCAN", "starting_structure": "a calculated one from the Alexandria database"}, "ground_state": {"method": "r²SCAN", "program": "dft", "energy_above_hull_meV_per_atom": 63, "magnetic_order": "none"}, "notes_on_the_results": {"notes": ["At Sb, a coarser mesh of k-points changes the quadrupole coupling by 0.17 mm/s.", "By Löwdin's projections, Sb's valence shell holds 1.72 s and 3.98 p electrons, of which the p orbital along the axis of Vzz holds 1.35 electrons, and the two across it 1.31 each on average. These counts move charge from anions to cations, so they compare only between sites with like neighbours, and to about 0.03 electron. In our tests an imbalance of under 0.2 electron followed the gradient poorly. In a few test crystals an s electron was worth about −19 mm/s of shift, and a p electron +1."]}, "run_times": {"this_property": ["r²SCAN single point with electric field gradients (9 atoms, 3,993 k-points): 13 s on 16 vCPUs (AMD EPYC).", "r²SCAN single point with electric field gradients (9 atoms, 1,536 k-points): 65 s on 4 vCPUs (Intel Xeon).", "r²SCAN single point (9 atoms, 1,029 k-points): 20 s on 4 vCPUs (AMD EPYC).", "Together these used 9.1 vCPU-minutes."]}}